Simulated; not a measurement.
{"material": "amorphous Al₇₄Si₁₈Y₈ oxide", "nominal_atomic_percent": {"Al": 28.57, "O": 61.39, "Si": 6.95, "Y": 3.09}, "how_its_cells_were_made": "The learned potential PET-MAD-S 1.6 cooled 6 melts of about 101 atoms (starting temperature 3100 to 3700 K) at 69 to 81 K/ps, with its pressure corrected to DFT's, to 45% of their starting temperature, and then to 300 K in a few ps. VASP, in r²SCAN+rVV10 without spin, then relaxed each glass's atoms and volume at 0 K. Springs kept the hot anions from pairing. So fast a quench leaves more disorder than a real glass has, and the composition may really crystallise or unmix.", "cell": "Number 5 of 6. One cell's values scatter about the glass's.", "atoms_in_the_cell": {"Al": 29, "O": 62, "Si": 7, "Y": 3}, "structure": {"method": "A learned potential's quench, last relaxed in r²SCAN+rVV10 by our DFT code.", "cubic_cell_side_angstrom": 10.6, "positions_angstrom": {"Al": [[4.86, 8.43, 0.08], [2.14, 4.73, 5.01], [10.16, 1.18, 2.48], [7.37, 2.75, 6.99], [2.35, 7.21, 9.81], [7.31, 4.1, 4.65], [7.37, 7.26, 1.29], [9.27, 5.46, 2.58], [2.46, 6.67, 2.56], [0.72, 5.08, 10.54], [5.53, 10.41, 5.41], [8.35, 7.68, 8.76], [6.8, 6.22, 6.22], [5.72, 0.71, 0.7], [6.03, 9.72, 2.84], [10.08, 3.98, 5.52], [4.25, 7.77, 4.89], [6.64, 10.41, 8.48], [2.87, 7.01, 7.29], [6.59, 4.13, 1.67], [10.55, 0.27, 10.01], [2.1, 1.58, 8.39], [1.15, 3.83, 2.28], [10.18, 7.88, 0.82], [5.48, 8.02, 7.85], [2.14, 10.02, 0.41], [4.7, 4.94, 3.7], [2.34, 4.27, 8.06], [3.73, 4.84, 0.6]], "O": [[7.01, 10.55, 4.37], [0.78, 6.83, 0.17], [1.85, 10.23, 4.57], [9.57, 1.13, 0.69], [2.11, 4.02, 0.83], [6.27, 0.93, 2.37], [4.67, 1.24, 5.15], [8.6, 7.68, 10.55], [1.7, 8.18, 2.74], [9.7, 7.4, 7.73], [6.73, 3.21, 3.18], [10.48, 10.08, 2.9], [6.96, 6.98, 7.96], [10.3, 0.18, 8.3], [2.32, 10.6, 2.01], [6.19, 5.45, 4.46], [5.69, 9.17, 9.31], [7.32, 2.36, 5.24], [0.99, 3.02, 8.27], [10.08, 4.75, 9.3], [2.88, 8.05, 5.9], [0.03, 7.93, 5.25], [7.65, 5.53, 1.84], [9.1, 2.36, 9.28], [4.82, 4.25, 9.98], [5.31, 7.2, 6.17], [5.82, 7.12, 0.59], [4.08, 7.15, 8.57], [5.76, 9.74, 7.0], [9.59, 7.21, 2.39], [2.63, 5.32, 6.66], [0.88, 2.24, 2.85], [7.74, 0.98, 7.47], [3.41, 2.85, 8.33], [2.18, 5.38, 9.35], [7.18, 0.65, 10.17], [9.51, 10.13, 5.96], [4.68, 1.59, 10.22], [7.26, 4.51, 6.46], [0.37, 9.42, 0.29], [2.2, 0.73, 6.93], [7.31, 8.56, 2.53], [10.34, 4.57, 1.48], [3.82, 6.52, 3.72], [4.93, 9.19, 4.17], [10.54, 5.51, 6.14], [8.16, 9.42, 8.34], [1.56, 5.27, 3.35], [7.36, 3.0, 0.6], [1.68, 0.78, 9.91], [6.08, 2.66, 8.19], [4.87, 4.52, 1.97], [9.05, 4.47, 4.12], [8.72, 1.53, 3.23], [8.27, 7.03, 5.49], [3.16, 6.46, 0.95], [1.1, 3.35, 5.36], [3.11, 8.75, 10.44], [5.13, 9.75, 1.26], [9.32, 3.19, 6.98], [3.56, 3.86, 4.46], [1.68, 7.89, 8.24]], "Si": [[9.79, 6.93, 6.2], [1.5, 9.72, 3.1], [4.86, 2.86, 9.2], [9.99, 3.43, 8.45], [8.97, 10.5, 7.39], [7.18, 1.59, 3.7], [8.24, 1.87, 10.55]], "Y": [[1.16, 9.38, 6.57], [8.92, 8.89, 4.11], [2.67, 1.66, 4.91]]}}, "density": {"method": "The volume that VASP's r²SCAN+rVV10 gave after the learned potential's quench.", "known_error": "It was 4% from the measured density (root mean square) in 45 oxide glasses and dense films.", "g_per_cm3": 3.12}, "thermal_conductivity": {"method": "Calculated by the harmonic theory of Allen and Feldman, in r²SCAN+rVV10 without spin, by our plane-wave PAW DFT code. That relaxed the cell's atoms again at its volume, to 0.003 eV/Å, and found its force constants by perturbation theory, at 500 eV and Γ. They were interpolated to 4×4×4 wavevectors, with the long-ranged forces of the Born charges. A mode's diffusivity sums its couplings to the others by the heat flux, and we gave that sum's delta function a Gaussian's standard deviation of 1.5 meV, which is four spacings of the lower half of the modes. The modes have Bose–Einstein statistics, and the structure is frozen at every temperature. Anharmonicity, the long free paths of sound waves, any electrons' heat and a film's interfaces are left out.", "known_error": "It usually reads low, and it failed its check on films. For about 55 bulk oxide glasses at room temperature, it gave a median 0.8 of the measured value, and 0.65 to 1.1 for eight in ten. About a quarter of those were measured as diffusivities, which we multiplied by our own heat capacities. For 19 oxide and nitride films the median was 0.8 too, but that range was 0.5 to 1.6, and it predicted the changes between one laboratory's films no better than assuming none. In–Zn and In–Ga–Zn oxides read 0.45 to 0.75, and no oxide of Hf or Zr could be checked. Other temperatures are nearly unchecked, and the cold values can be much lower still, as Si₃N₄'s was at 100 K.", "at_300_k_w_per_m_k": 1.19, "along_x_y_and_z_at_300_k_w_per_m_k": [1.16, 1.17, 1.24], "by_temperature_w_per_m_k": {"100 K": 0.495, "150 K": 0.752, "200 K": 0.944, "250 K": 1.09, "300 K": 1.19, "400 K": 1.33, "500 K": 1.41, "600 K": 1.45}}, "dielectric_response": {"method": "Perturbation theory in r²SCAN+rVV10 by our DFT code, on a shifted 2×2×2 mesh, with the ions' part from the harmonic modes at Γ. One soft mode can dominate that part in a cell.", "known_error": "These weren't themselves checked against measurements. In 356 oxide cells both constants were a median 2% above those of a method in VASP, whose static constant erred by about 25% against measured oxides. That one was 1.6 to 1.8 times too high for five of nine films with much La or Zr, and only 0.4 to 0.6 of the four highest measured constants, those of Nb₂O₅, SrTa₂O₆, LaLuO₃ and a bismuth borate.", "electronic_dielectric_constant": 2.74, "static_dielectric_constant": 7.95, "mean_born_charges_e": {"Al": 2.74, "O": -1.81, "Si": 3.19, "Y": 3.57}}, "run_times": ["r²SCAN+rVV10 relaxation, perturbation theory with a field and Allen–Feldman sums in our DFT code (101 atoms): 405 s on 16 vCPUs (AMD EPYC)."]}